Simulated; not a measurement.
{"property": "core-level binding energies and their shifts (XPS)", "surface": "amorphous SiO₂ with 4.1 OH per nm²", "species": "What this step leaves on the surface.", "step": "First ligand exchange, on amorphous SiO₂ with 4.1 OH per nm²: SiMe₃Cl binds at O–H and loses Me as CH₄", "equation": "O–H* + SiMe₃Cl → O–SiMe₂Cl* + CH₄", "notation": "A star marks what is bound to the surface. Me is methyl.", "molecules": ["SiMe₃Cl, chlorotrimethylsilane", "CH₄, methane"], "structure_from": "r²SCAN+rVV10 in our DFT code relaxed it, after a search with a learned potential. In that functional the step's energy is -1.74 eV, where a negative one is downhill. That doesn't show that the step occurs, and the product may have lower forms.", "series": ["Core levels after a step on several surfaces: SiMe₃Cl binds at X–H and loses Me as CH₄, changing the surface", "Core levels after a step on amorphous SiO₂ with 4.1 OH per nm²: SiClL₃ binds at O–H and loses L as HL, changing the ligand L", "Core levels after a step on amorphous SiO₂ with 4.1 OH per nm²: a precursor of Si binds at O–H and loses Me as CH₄, changing the rest of the precursor", "Core levels after a step on amorphous SiO₂ with 4.1 OH per nm²: SiMe₃Cl binds at O–H and loses L as HL, changing which ligand L reacts"], "slab": "The slab was cut from a glass that the learned potential PET-MAD-S 1.6 quenched from the melt, and that r²SCAN+rVV10 relaxed to zero stress. Its lower part is held, and the cut bonds there are capped with H or OH. That potential chose which silanols to condense, and annealed the top, and r²SCAN+rVV10 then chose among several forms. Here its cell has 60 O, 30 Si, 17 H, 2 C and Cl in all, on 1.45 nm², which makes 0.69 of the added species per nm². This is one patch of 1.5 nm² of one glass, whose sites differ from each other and from other patches'. It has strained small rings, and hollows about 5 Å deep. The clean face is metastable, as a rearranged form of a slab of 101 atoms lies about 1.6 eV lower in r²SCAN+rVV10.", "definition": "A binding energy is the energy that takes one electron out of that atom's core shell, with the other electrons relaxed and the nuclei held, as in the main line of an X-ray photoelectron spectrum (XPS). It counts from the clean face's vacuum level, with the substrate's own lines held where they are on the clean face, as spectra are aligned in practice. A measured spectrum counts from the sample's Fermi level, and so lies several eV lower, so it's the distances between the lines here, the substrate's included, that compare with one. A shift is this line less the other, so that a positive one is a higher binding energy. Its initial-state part is the change in the depth of the shell's Kohn–Sham level without a hole, and its final-state part is the rest, which is negative where the hole is better screened. Satellites, multiplets and vibrations are left out.", "method": "Plane-wave PAW DFT in VASP 6.6.1, in r²SCAN, HSE06 and PBEsol, all on that one structure, with a cutoff of 450 eV, real-space projectors, Gaussian smearing of 0.05 eV, the Γ point, and the Coulomb kernel cut off across the vacuum. The PAW files are O, Si_GW, H, C and Cl_GW. Each energy is the difference of two self-consistent total energies, with and without the hole (ΔSCF). The hole is spherical and has no spin, and the rest of the core is frozen. The runs have no spin. The electron leaves the slab. Our own classical correction turns the thin slab, with a hole in every cell, into a thick solid with one hole. It treats the hole as a charge in a layered dielectric (after Komsa and Pasquarello, Phys. Rev. Lett. 110, 095505, 2013), whose permittivity is the slab's own answer to a field in r²SCAN. With a hole the bands' fillings are held, with few or no empty bands, so VASP's warnings of too few bands and of their order are expected. The energy is minimised until a step gains under 3 meV, or for at most 16 steps (twice, if those still gain over 30), in PBEsol from the ground state's orbitals, and then in each other functional from the last one's. That aims at the state which grows out of the ground state, though where the hole pulls an empty level down, electrons can drift into it. Charges are Bader's, from critic2, and count the hole's own. They're only a rough guide to a shift, since a hole makes its atom's basin swell, and the border between two atoms of one element moves easily. So a species' gain of Bader electrons overstates what the hole draws from the slab, most of all where its atom is bonded to the surface. A bond here is a distance within about 0.4 Å of the sum of two covalent radii. For H that is 0.3 Å, so a line's fragment may be named without an H that bridges to the surface.", "scale": "The calculation gives only differences, so each functional is made to match one measured line of each element, which no shift depends on: Si 2p3/2 at 107.1 eV in SiH4 gas (our estimate from the 107.3 eV that Ozaki et al., 2016 give for Si 2p, which we take for the doublet's centre); Cl 2p3/2 at 207.39 eV in HCl gas (as given by Beach, 1985); C 1s at 290.84 eV in CH4 gas (as given by Wang and Chong, 2025); O 1s at 539.9 eV in H2O gas (as given by Ozaki et al., 2016).", "known_errors": "Our lab check was on OH, water and small molecules on oxides, half of them on TiO₂. r²SCAN missed 14 measured shifts between two lines of one element in one sample by 0.30 eV on average, or 11% of their mean size (HSE06 by 0.31 eV and PBEsol by 0.29 eV), and by 1.1 at most, and had the right sign in 14 of the 14 of 0.2 eV or more. It missed 4 distances between lines of unlike elements by 0.34 eV on average, or 0.16% (HSE06 by 0.26 eV and PBEsol by 0.53 eV), and by 0.5 at most. That met our own marks. It had no case like this one, with such a species on this sort of substrate, so these values' errors may be larger. On the molecules by which we chose the PAW files, r²SCAN's shifts differed on average from those of all-electron PySCF, whose whole core relaxes, by 0.18 eV for Si (7%; 6 molecules; 0.11 eV in the final-state part alone), 0.09 eV for Cl (3%; 7 molecules; 0.03 eV in the final-state part alone), 0.05 eV for C (1%; 10 molecules; 0.03 eV in the final-state part alone) and 0.03 eV for O (2%; 8 molecules; 0.05 eV in the final-state part alone). In tests on a few insulators and semiconductors, a line moved by 0.03 eV on average and 0.16 at most with the holes twice as far apart, at the same coverage (21 holes, in PBEsol); by 0.03 eV on average and 0.10 at most with a thicker slab (9 holes, in PBEsol); by 0.01 eV on average and 0.08 at most with a finer k-mesh (15 holes, in PBEsol); by 0.03 eV on average and 0.13 at most with a cutoff of 600 eV and exact projectors (9 holes, in r²SCAN). Between our thin slabs of one compound, the distance of the substrate's own lines from each other varies by up to about 0.4 eV (0.7 in SrTiO₃). No shift of a surface species from a free molecule was checked against measurements, and such a one also has the error of the face's vacuum level. The lines are for this coverage, and include the field of the species in the other cells. In three PBEsol tests outside metals, a quarter of the coverage moved a line by 0.14 to 0.37 eV, or 14 to 27% of the species' change to the vacuum level. A line also depends on its structure: bonds 0.02 Å shorter moved one molecule's Hf 4f by 0.22 eV.", "substrate": {"about": "Its own lines are of a hole on one atom near the clean slab's middle, which is only 5 Å under its outermost atoms, moved by their initial-state shifts to the mean of that element's atoms there.", "binding_energy_eV": {"Si 2p3/2": {"r²SCAN": 108.86, "HSE06": 108.91, "PBEsol": 108.59}, "O 1s": {"r²SCAN": 538.2, "HSE06": 538.17, "PBEsol": 538.16}}, "standard_deviation_of_those_atoms'_levels_in_r²SCAN_eV": {"Si": 0.18, "O": 0.16}, "electronic_permittivity_in_the_slab's_middle_in_r²SCAN": 2.3, "change_of_the_vacuum_level_from_the_clean_face's_in_r²SCAN_eV": -0.24}, "lines": [{"line": "Si 2p3/2", "atom": "Si1", "which_is": "Si in C2H6ClSi, bonded to 2 C and Cl, and to O of the surface", "atoms_like_it_with_itself": 1, "bond_lengths_ang": {"C": [1.84, 1.84], "Cl": [2.1], "surface O": [1.63]}, "height_over_the_clean_face's_outermost_heavy_atom_ang": 0.5, "binding_energy_eV": {"r²SCAN": 107.83, "HSE06": 107.88, "PBEsol": 107.7}, "shifts": [{"from": "the substrate's own line", "eV": {"r²SCAN": -1.03, "HSE06": -1.03, "PBEsol": -0.89}, "initial-state_part_in_r²SCAN_eV": -0.86, "final-state_part_in_r²SCAN_eV": -0.17}, {"from": "free SiMe3Cl's Si bonded to 3 C and Cl", "eV": {"r²SCAN": 0.92, "HSE06": 0.93, "PBEsol": 0.8}, "initial-state_part_in_r²SCAN_eV": 1.4, "final-state_part_in_r²SCAN_eV": -0.48}], "in_r²SCAN": {"bader_charge_without_and_with_the_hole_e": [2.92, 2.32], "species'_gain_of_bader_electrons_with_the_hole": 0.21, "correction_for_the_hole's_images_already_included_eV": 2.42}}, {"line": "Cl 2p3/2", "atom": "Cl2", "which_is": "Cl in C2H6ClSi, bonded to Si", "atoms_like_it_with_itself": 1, "bond_lengths_ang": {"Si": [2.1]}, "hydrogen_bonds": ["accepted from O, 2.23 Å from the H"], "height_over_the_clean_face's_outermost_heavy_atom_ang": -0.6, "binding_energy_eV": {"r²SCAN": 205.66, "HSE06": 205.64, "PBEsol": 205.61}, "shifts": [{"from": "free SiMe3Cl's Cl bonded to Si", "eV": {"r²SCAN": 0.34, "HSE06": 0.34, "PBEsol": 0.29}, "initial-state_part_in_r²SCAN_eV": 1.14, "final-state_part_in_r²SCAN_eV": -0.8}], "in_r²SCAN": {"bader_charge_without_and_with_the_hole_e": [-0.76, 0.01], "species'_gain_of_bader_electrons_with_the_hole": 0.11, "correction_for_the_hole's_images_already_included_eV": 2.35}}, {"line": "C 1s", "atom": "C3", "which_is": "C in C2H6ClSi, bonded to 3 H and Si", "atoms_like_it_with_itself": 2, "bond_lengths_ang": {"H": [1.09, 1.09, 1.09], "Si": [1.84]}, "height_over_the_clean_face's_outermost_heavy_atom_ang": 1.0, "binding_energy_eV": {"r²SCAN": 290.16, "HSE06": 290.2, "PBEsol": 290.17}, "shifts": [{"from": "free SiMe3Cl's C bonded to 3 H and Si", "eV": {"r²SCAN": 0.01, "HSE06": 0.03, "PBEsol": -0.02}, "initial-state_part_in_r²SCAN_eV": 0.6, "final-state_part_in_r²SCAN_eV": -0.59}], "in_r²SCAN": {"bader_charge_without_and_with_the_hole_e": [-0.76, -1.39], "species'_gain_of_bader_electrons_with_the_hole": 0.07, "range_of_the_like_atoms'_initial-state_shifts_from_this_one_eV": [0.0, 0.08], "correction_for_the_hole's_images_already_included_eV": 2.46}}, {"line": "O 1s", "atom": "O4", "which_is": "surface O bonded to Si, and to Si of the species", "atoms_like_it_with_itself": 1, "bond_lengths_ang": {"Si": [1.61], "species Si": [1.63]}, "height_over_the_clean_face's_outermost_heavy_atom_ang": -0.4, "binding_energy_eV": {"r²SCAN": 538.09, "HSE06": 538.05, "PBEsol": 538.06}, "shifts": [{"from": "the substrate's own line", "eV": {"r²SCAN": -0.12, "HSE06": -0.12, "PBEsol": -0.1}, "initial-state_part_in_r²SCAN_eV": -0.14, "final-state_part_in_r²SCAN_eV": 0.02}], "in_r²SCAN": {"bader_charge_without_and_with_the_hole_e": [-1.63, -0.91], "correction_for_the_hole's_images_already_included_eV": 2.32}}], "agreement_of_the_functionals": {"shifts_whose_sign_they_agree_on": 3, "shifts_whose_sign_they_disagree_on": 0, "other_shifts_within_0.1_eV_of_zero_in_one_or_more": 2, "their_mean_span": "0.08 eV, or 17% of the shifts' mean size"}, "clean_face's_top_atoms'_binding_energies_in_r²SCAN_eV": ["O bonded to H and Si, 0.0 Å deep: 537.80", "O bonded to H and Si, 0.4 Å deep: 538.92", "Si bonded to 4 O, 1.7 Å deep: 108.88", "O bonded to 2 Si, 2.8 Å deep: 538.15"], "structure": {"about": "In Å, with z along the outward normal. The atoms with lines are numbered, and the rest of the species and the slab's nearest atoms follow.", "cell_ang": [[12.048, 0.0, 0.0], [-0.184, 12.041, 0.0], [0.0, 0.0, 23.0]], "atoms": ["Si1 0.00 0.00 0.00", "Cl2 0.96 1.47 -1.16", "C3 1.29 -1.22 0.48", "O4 -1.10 -0.71 -0.96", "C -0.85 0.85 1.40", "H -1.59 1.57 1.03", "H -1.37 0.12 2.02", "H -0.14 1.39 2.03", "H 2.05 -0.77 1.12", "H 0.85 -2.06 1.01", "H 1.80 -1.61 -0.41", "Si -2.02 -0.85 -2.27", "H -0.51 3.14 -0.92", "O -1.77 -2.36 -2.87", "O -1.61 0.30 -3.33", "O -3.57 -0.61 -1.91", "O 2.20 -4.06 -1.85", "O -1.21 3.81 -0.89", "H -3.04 3.43 -0.82", "O 2.67 -1.94 -3.46", "Si 3.29 -3.29 -2.78", "O 4.48 -2.88 -1.79", "O 1.43 3.06 -4.10"]}, "run_times": ["the ground state of a slab in VASP, in PBEsol and then r²SCAN and then HSE06, with its answer to a field (110 atoms): 1,017 s on 16 vCPUs (AMD EPYC).", "a core hole of a slab in VASP, in PBEsol and then r²SCAN and then HSE06, 4 runs (110 atoms): 434 to 748 s each on 16 vCPUs (AMD EPYC, Intel Xeon)."]}